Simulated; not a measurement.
{"material": "AlN with La on 16.7% of the cation sites, as a (0001) film at -2% biaxial strain", "wanted": "its permittivity, stiffness and piezoelectric constants", "series": ["AlN with 8 X on cation sites, in a cell of 48 formula units, as a film at -2% strain: the element X changes", "AlN with n La on cation sites, in a cell of 48 formula units, as a film at -2% strain: the number n changes", "AlN with 8 La on cation sites, in a cell of 48 formula units, as a film: the strain changes", "Wurtzites with 8 La on cation sites, in a cell of 48 formula units, as a film at -2% strain: the host changes"], "method": "Plane-wave PAW DFT in our DFT code, at 0 K, in a neutral periodic cell of 48 formula units, Al40La8N48, with a smooth cutoff centred at 570 eV (510 in HSE06). Structures were searched with the learned potential PET-MAD, and relaxed on the forces of r²SCAN+rVV10. The cations are in one fixed quasi-random arrangement. The film is a bulk cell with no surfaces, whose plane is held at this strain from the same composition's stress-free wurtzite phase (positive is tensile). Its height is free. Values in r²SCAN, PBEsol and LDA are each relaxed again in that functional, on its own lattice. Gaps are between the last filled and the first empty level on four k-points that include Γ, after a search for lower electronic states, and HSE06's are on the r²SCAN+rVV10 structures. Optical permittivities and Born charges are by perturbation theory, on k-points that our DFT code refines. The ions' harmonic response, the stiffness and the Berry phases are by finite differences on the k-point (¼, ¼, ¼).", "definitions": "Permittivities are relative and at fixed strain, stiffnesses are at fixed field, and piezoelectric constants are the proper ones. All are those of one domain, with no part from moving walls, hopping defects or a change of phase. Axis 3 is c, from a cation to the anion that it bonds along c, and the tensors are averaged about it. d33f = e33/C33 and e31f = e31 − e33·C13/C33 are a clamped film's, kt² = e33²/(e33² + ε₀·ε33·C33), and the sound speed is the longitudinal one at open circuit. Stiffnesses are the slopes of the stress in the strained state, and C13 is that of σ3. The effective polar frequency is that at which one vibration with all the Born charges' strength would give the ions' part of the permittivity. The shifts are means along axis 3, for a field or a strain along it, and linearity is tested only there. Coordinations are Hoppe's effective ones.", "known_errors": ["Mean errors of r²SCAN+rVV10 against measurements at room temperature, with marks that were set beforehand: undoped wurtzites' stiffness, 5% on 15 values (mark 10%); undoped wurtzites' piezoelectric constants, 17% on 6 values (mark 20%); undoped wurtzites' static permittivity, 8% on 5 values (mark 15%); AlScN's stiffness, 5% on 14 values (mark 10%) and 8% on 6 changes with doping (mark 50%); AlScN's piezoelectric constants e, 10% on 11 values (mark 20%) and 22% on 2 changes with doping (mark 50%); AlScN's piezoelectric constants d, 13% on 7 values (mark 30%); d33 in wurtzite alloys other than AlScN, 57% on 4 values (mark 30%), which misses; their gain in d33, 37% on 6 changes with doping (mark 50%); AlN alloys' coupling, 36% on 7 values (mark 30%) and 65% on 2 changes with doping (mark 50%), which misses; AlN alloys' sound speed, 6% on 5 values (mark 7%) and 20% on 3 changes with doping (mark 50%); AlN alloys' static permittivity, 19% on 8 values (mark 20%); wurtzites' optical permittivity, 12% on 11 values (mark 10%) and 37% on 5 changes with doping (mark 50%), which misses.", "For AlN and its alloys alone, the sizes were off by these amounts: static permittivity −35 to +15% (9 values); constants e −13 to +24% (14 values); constants d −22 to +28% (9 values); coupling −4 to +94% (7 values); stiffness −16 to +14% (19 values); optical permittivity −6 to −3% (3 values).", "Most alloys' measured values are films' or resonators', and laboratories differ by up to about half, so that error may not all be the method's. Strained films, GaN's piezoelectric constants and hosts other than AlN, GaN and ZnO weren't checked against measurements.", "Against denser k-meshes, in three alloys, the semilocal permittivities, stiffnesses and e33 moved by 0.2% at most, and the shears' e by under 2%.", "In 8 polar cells VASP, along our DFT code's patterns of shifts, differed on average by 12.6% in the ions' part of ε33, 1.2% in e33 and 0.3% in C33.", "In 12 nitride alloys, the standard deviation between two or three quasi-random arrangements was 0 to 8% in e33, 1 to 12% in d33f and 0 to 5% in ε33."], "phases": {"wurtzite": {"static_permittivity_33": {"r²SCAN+rVV10": 12.98, "r²SCAN": 13.07, "PBEsol": 13.84, "LDA": 13.57}, "static_permittivity_11": {"r²SCAN+rVV10": 10.96, "r²SCAN": 10.96, "PBEsol": 11.73, "LDA": 11.57}, "optical_permittivity_33": {"r²SCAN+rVV10": 5.3, "r²SCAN": 5.27, "PBEsol": 5.83, "LDA": 5.76}, "optical_permittivity_11": {"r²SCAN+rVV10": 5.13, "r²SCAN": 5.1, "PBEsol": 5.65, "LDA": 5.58}, "e33_C_per_m2": {"r²SCAN+rVV10": 0.88, "r²SCAN": 0.82, "PBEsol": 1.02, "LDA": 1.08}, "e31_C_per_m2": {"r²SCAN+rVV10": -0.7, "r²SCAN": -0.68, "PBEsol": -0.73, "LDA": -0.75}, "e15_C_per_m2": {"r²SCAN+rVV10": -0.71, "r²SCAN": -0.68, "PBEsol": -0.74, "LDA": -0.79}, "d33f_pm_per_V": {"r²SCAN+rVV10": 2.61, "r²SCAN": 2.45, "PBEsol": 3.25, "LDA": 3.28}, "e31f_C_per_m2": {"r²SCAN+rVV10": -0.99, "r²SCAN": -0.95, "PBEsol": -1.08, "LDA": -1.13}, "thickness_coupling_kt2_percent": {"r²SCAN+rVV10": 2.0, "r²SCAN": 1.7, "PBEsol": 2.6, "LDA": 2.9}, "C33_GPa": {"r²SCAN+rVV10": 339, "r²SCAN": 336, "PBEsol": 314, "LDA": 331}, "C11_GPa": {"r²SCAN+rVV10": 307, "r²SCAN": 307, "PBEsol": 283, "LDA": 294}, "C12_GPa": {"r²SCAN+rVV10": 157, "r²SCAN": 153, "PBEsol": 150, "LDA": 158}, "C13_GPa": {"r²SCAN+rVV10": 111, "r²SCAN": 109, "PBEsol": 110, "LDA": 116}, "C44_GPa": {"r²SCAN+rVV10": 74, "r²SCAN": 75, "PBEsol": 66, "LDA": 68}, "sound_speed_along_c_km_per_s": {"r²SCAN+rVV10": 8.97, "r²SCAN": 8.94, "PBEsol": 8.68, "LDA": 8.81}, "gap_eV": {"r²SCAN+rVV10": 2.82, "r²SCAN": 2.84, "PBEsol": 2.25, "LDA": 2.35, "HSE06": 3.63}, "lattice_constants_A": {"r²SCAN+rVV10": [3.18, 5.262], "r²SCAN": [3.186, 5.269], "PBEsol": [3.185, 5.262], "LDA": [3.16, 5.222]}, "what_explains_them_in_r²SCAN+rVV10": {"c_over_a": 1.655, "mean_u": 0.3766, "least_and_most_buckling_of_a_column_A": [0.14, 0.84], "volume_per_cation_site_A3": 23.05, "density_g_per_cm3": 4.297, "by_element": {"Al": {"coordination": 3.9, "bond_A": 1.898, "bader_charge_e": 2.49, "born_charge_11_33_e": [2.6, 2.72], "shift_against_N_pm_per_MV_per_cm": 0.28, "shift_against_N_pm_per_percent_of_strain": 0.49}, "La": {"coordination": 4.0, "bond_A": 2.32, "bader_charge_e": 1.79, "born_charge_11_33_e": [3.84, 4.03], "shift_against_N_pm_per_MV_per_cm": 0.47, "shift_against_N_pm_per_percent_of_strain": 2.03}, "N": {"coordination": 3.5, "bond_A": 1.907, "bader_charge_e": -2.37, "born_charge_11_33_e": [-2.8, -2.94]}}, "mean_stress_in_the_plane_GPa": -7.4, "effective_polar_frequency_11_33_per_cm": [539, 493], "ions'_part_of_the_permittivity_33": {"linear": 7.68, "between fields of ±1 MV/cm": 7.67}, "with_the_ions_clamped": {"e33_C_per_m2": -0.73, "C33_GPa": 426}, "ions'_part_of_e33_C_per_m2": {"linear": 1.61, "between strains of ±0.5%": 1.61}}}}, "changes": {"from": "AlN with La on 16.7% of the cation sites, as a (0001) film at 0% biaxial strain", "the wurtzite phase's static permittivity along c": {"r²SCAN+rVV10": -0.12, "r²SCAN": -0.13, "PBEsol": -0.17, "LDA": -0.12, "methods_agree_on_the_sign": "yes"}, "the wurtzite phase's e33, in C/m²": {"r²SCAN+rVV10": -0.29, "r²SCAN": -0.29, "PBEsol": -0.3, "LDA": -0.3, "methods_agree_on_the_sign": "yes"}, "the wurtzite phase's d33 with its plane clamped, in pm/V": {"r²SCAN+rVV10": -1.17, "r²SCAN": -1.17, "PBEsol": -1.4, "LDA": -1.33, "methods_agree_on_the_sign": "yes"}, "the wurtzite phase's thickness coupling kt², in %": {"r²SCAN+rVV10": -1.7, "r²SCAN": -1.6, "PBEsol": -2.1, "LDA": -2.1, "methods_agree_on_the_sign": "yes"}, "the wurtzite phase's C33, in GPa": {"r²SCAN+rVV10": 29, "r²SCAN": 29, "PBEsol": 30, "LDA": 32, "methods_agree_on_the_sign": "yes"}}, "r²SCAN+rVV10_structure_of_the_wurtzite_phase": {"cell_A": [[9.541, 0.0, 0.0], [0.0, 11.017, 0.0], [0.0, 0.0, 10.524]], "fractional_positions": {"Al": "0.0039 0.9992 0.9951; 0.1600 0.2466 0.9946; 0.9942 0.1603 0.2390; 0.1605 0.4066 0.2397; 0.9897 0.9996 0.4968; 0.1493 0.2532 0.4889; 0.9945 0.1658 0.7466; 0.1598 0.4061 0.7533; 0.0101 0.5040 0.9915; 0.1600 0.7532 0.0069; 0.0072 0.6773 0.2427; 0.1573 0.9285 0.2421; 0.9947 0.5010 0.5115; 0.1449 0.7618 0.5012; 0.9921 0.6695 0.7496; 0.1477 0.9225 0.7565; 0.3272 0.9976 0.9943; 0.4983 0.2505 0.0076; 0.3269 0.1782 0.2404; 0.5116 0.3974 0.2392; 0.5088 0.2446 0.4856; 0.3246 0.1555 0.7520; 0.3278 0.4881 0.0196; 0.4975 0.7514 0.9958; 0.5028 0.9321 0.2555; 0.5118 0.7563 0.5213; 0.5019 0.9207 0.7531; 0.8300 0.2540 0.9853; 0.6730 0.1590 0.2582; 0.6765 0.9936 0.4949; 0.8325 0.2464 0.5121; 0.6654 0.1573 0.7369; 0.8426 0.4198 0.7489; 0.6676 0.5033 0.0006; 0.8491 0.7502 0.9893; 0.8492 0.9200 0.2579; 0.6789 0.4989 0.5196; 0.8349 0.7465 0.5138; 0.6773 0.6740 0.7536; 0.8407 0.9147 0.7417", "La": "0.3295 0.0065 0.4989; 0.5103 0.3902 0.7613; 0.3354 0.6737 0.2473; 0.3328 0.4901 0.4768; 0.3183 0.6773 0.7552; 0.6720 0.0006 0.0075; 0.8464 0.4109 0.2620; 0.6727 0.6856 0.2580", "N": "0.9976 0.0046 0.1783; 0.1527 0.2456 0.1768; 0.9897 0.1626 0.4307; 0.1174 0.4061 0.4157; 0.9955 0.0081 0.6802; 0.1602 0.2430 0.6822; 0.9965 0.1642 0.9300; 0.1672 0.4097 0.9373; 0.0353 0.5225 0.1689; 0.1494 0.7734 0.1808; 0.9925 0.6613 0.4332; 0.1321 0.9125 0.4184; 0.0076 0.5030 0.6949; 0.1227 0.7731 0.6772; 0.0093 0.6652 0.9294; 0.1640 0.9154 0.9406; 0.3304 0.0094 0.1954; 0.5088 0.2315 0.1865; 0.3268 0.2113 0.4166; 0.5490 0.4024 0.4247; 0.3218 0.9897 0.7179; 0.4890 0.2011 0.6589; 0.3321 0.1683 0.9393; 0.4961 0.4171 0.9750; 0.3361 0.4602 0.2011; 0.5031 0.7940 0.1620; 0.3287 0.7054 0.4870; 0.5265 0.9025 0.4313; 0.3139 0.4800 0.6900; 0.5275 0.7647 0.6954; 0.3286 0.6575 0.9898; 0.4747 0.9056 0.9262; 0.6784 0.9966 0.2272; 0.8263 0.2212 0.1652; 0.6756 0.1611 0.4409; 0.8363 0.4123 0.4841; 0.6730 0.9948 0.6885; 0.8298 0.2493 0.6932; 0.6557 0.1977 0.9127; 0.8391 0.4220 0.9399; 0.6517 0.4954 0.1745; 0.8639 0.7697 0.1686; 0.6677 0.6614 0.4772; 0.8361 0.9064 0.4431; 0.6898 0.5135 0.6984; 0.8357 0.7515 0.6921; 0.6709 0.6710 0.9422; 0.8630 0.9059 0.9184"}}, "run_times": ["one phase's search with PET-MAD, and its r²SCAN+rVV10 relaxations in our DFT code (96 atoms): 182 s on 4 vCPUs (AMD EPYC).", "one phase's search with PET-MAD, and its r²SCAN+rVV10 relaxations in our DFT code (96 atoms): 133 s on 8 vCPUs (AMD EPYC).", "one phase's r²SCAN+rVV10 relaxations in our DFT code as a clamped film, with starts and steps from PET-MAD (96 atoms): 183 s on 8 vCPUs (Intel Xeon).", "r²SCAN+rVV10 relaxations and responses to fields and strains, for 1 phase, in our DFT code (96 atoms): 2,752 s on 16 vCPUs (Intel Xeon).", "the phases relaxed again in r²SCAN, in our DFT code, with steps from PET-MAD (96 atoms): 50 s on 8 vCPUs (AMD EPYC).", "r²SCAN relaxations and responses to fields and strains, for 1 phase, in our DFT code (96 atoms): 1,357 s on 16 vCPUs (Intel Xeon).", "the phases relaxed again in PBEsol, in our DFT code, with steps from PET-MAD (96 atoms): 89 s on 8 vCPUs (AMD EPYC).", "PBEsol relaxations and responses to fields and strains, for 1 phase, in our DFT code (96 atoms): 337 s on 16 vCPUs (AMD EPYC).", "the phases relaxed again in LDA, in our DFT code, with steps from PET-MAD (96 atoms): 68 s on 8 vCPUs (AMD EPYC).", "LDA relaxations and responses to fields and strains, for 1 phase, in our DFT code (96 atoms): 237 s on 16 vCPUs (AMD EPYC).", "HSE06 single points in our DFT code, with a search for lower electronic states (96 atoms): 14 s on one H100."]}